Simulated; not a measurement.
{"formula": "La3TaO7", "space_group": "Cmcm", "property": "surface energy and band edges", "of": {"face": "(0 1 1)", "termination": "O, with 2 O at 0.34 Å beneath it as cut"}, "method": {"name": "r²SCAN on a slab, with HSE06 for the band edges that are marked so", "program": "dft", "known_error": "In our tests on ten faces, ionisation energies were on average 0.4 eV off in HSE06 and 0.8 in r²SCAN, and up to 1.1 and 1.7 too low (MgO), and seven faces' affinities 0.3 and 0.4 eV off on average, and up to 0.9 and 1.2; the surface energy is untested."}, "notes": ["The band edges are the crystal's own, and leave out the face's states in the gap.", "The cut breaks 11.4 La–O (2.42 to 2.52 Å) and 1.9 Ta–O (2.03 Å) bonds per nm², for the two new faces together.", "The slab is bare and stoichiometric. A learned potential (PET-OMat) chose its cut and starting positions, from which r²SCAN relaxed it, with its middle held. A reconstruction may have been missed.", "The values leave out spin–orbit coupling.", "The remaining notes are on the crystal's structure and ground state.", "A crystal with this formula and space group has been made, but this one began from another, predicted structure, and needn't have the same arrangement of atoms.", "In a wide-gap oxide of Ti, V, Nb, Ta, Mo or W, the gap in r²SCAN is typically 0 to 15% below the measured edge of absorption, by our tests."], "caution": "The crystal's structure or ground state is in some doubt; see the notes after the results.", "values": {"surface_energy_J_per_m2": 0.84, "ionisation_energy_eV": 5.95, "electron_affinity_eV": 1.78, "ionisation_energy_hse06_eV": 6.62, "electron_affinity_hse06_eV": 1.39, "gap_at_face_eV": 3.83, "filled_surface_states_above_valence_top_eV": 0.33, "tensile_surface_stress_averaged_over_directions_N_per_m": 1.6, "outer_atoms_move_out_from_slab_middle_A": {"O": -0.16}}, "structure": {"cell": {"a": 7.731, "b": 11.073, "c": 7.825}, "sites": [["La", "4a", 0, 0, 0], ["La", "8g", 0.2345, 0.2661, 0.25], ["Ta", "4b", 0, 0.5, 0], ["O", "4c", 0, 0.1333, 0.25], ["O", "4c", 0, 0.4513, 0.25], ["O", "4c", 0, 0.8715, 0.25], ["O", "16h", 0.1884, 0.3789, 0.5264]], "relaxed_in": "r²SCAN", "starting_structure": "a guess, made by putting other elements into another crystal's structure, and relaxing or resizing it with learned potentials", "slab": {"atoms": 132, "thickness_A": 19.2, "surface_cell": {"a": 7.73, "b": 13.56, "gamma": 90.0}}}, "ground_state": {"method": "r²SCAN", "program": "dft", "energy_above_hull_meV_per_atom": 6, "magnetic_order": "none"}, "notes_on_the_results": {"notes": ["The remaining notes are on the crystal's structure and ground state.", "The crystal lies 6 meV per atom above another structure of this formula, one from the Materials Project in space group Cmcm too but with its atoms arranged differently."]}, "run_times": {"this_property": ["The learned potential PET-OMat, first guess at the structure, which DFT may not use (22 atoms): 11 s on 4 vCPUs (AMD EPYC).", "The learned potential PET-OMat, screening and relaxations of candidate slabs, 3 runs (at most 128 atoms): from 3.6 min (1 face) to 14 min (13 faces) on 16 vCPUs (AMD EPYC), summing to 23 min.", "r²SCAN relaxation in a fixed cell, 6 runs (cell with vacuum): from 35 s (44 atoms, 9 k-points, 7 steps) to 1.8 min (132 atoms, 6 k-points, 7 steps) on 16 vCPUs (AMD EPYC), summing to 6.5 min.", "r²SCAN single point, 10 runs (cell with vacuum): from 14 s (44 atoms, 4 k-points) to 59 s (132 atoms, 6 k-points) on 16 vCPUs (AMD EPYC), summing to 5.3 min.", "r²SCAN single point, 4 runs: from 14 s (22 atoms, 36 k-points) to 34 s (44 atoms, 4 k-points, cell with vacuum) on 4 vCPUs (AMD EPYC), summing to 82 s.", "r²SCAN single point with band energies, 3 runs (cell with vacuum): from 76 s (66 atoms, 9 k-points, bands at 20 k-points) to 2.3 min (132 atoms, 6 k-points, bands at 14 k-points) on 16 vCPUs (AMD EPYC), summing to 5.2 min.", "r²SCAN single point with band energies (22 atoms, 3×3×3 k-mesh, bands at 1 k-point): 10 s on 4 vCPUs (AMD EPYC).", "HSE06 single point with band energies (22 atoms, 3×3×3 k-mesh, bands at 5 k-points): 26 s on 16 vCPUs (AMD EPYC).", "HSE06 single point, 3 runs (cell with vacuum): from 48 s (44 atoms, 4 k-points) to 98 s (88 atoms, 2 k-points) on 16 vCPUs (AMD EPYC), summing to 3.2 min.", "Together these used 12 vCPU-hours.", "These runs were for 3 cuts of its faces together."]}}